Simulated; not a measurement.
{"material": "amorphous Ta₂O₅", "defect": "Sb in place of Ta", "method": "These results are calculated by density functional theory, in the hybrid HSE06 unless a key names another functional. The film is modelled by 6 periodic cells, with no surface, which were chosen from 8 for a low energy and a wide gap. First the learned potential PET-MAD-S 1.6 quenched them from the melt at about 70 K/ps, with springs to keep hot anions from pairing. r²SCAN then aged each by keeping whichever of over 100 local disturbances lowered it, and r²SCAN+rVV10 relaxed it to zero stress. Plain r²SCAN then relaxed its atoms once more. Each site is a random Ta atom of a cell. The film only relaxes about the defect, and isn't melted or annealed with it, so an impurity that was there during growth may be bonded otherwise. Our plane-wave PAW DFT code relaxed each charge at fixed volume and spin, first in r²SCAN (500 eV) from distorted starts and from the neighbouring charges' structures, and then in HSE06 (450 eV) from the best of those, at Γ. Spin–orbit coupling and zero-point motion are left out. Charged cells have Kumagai and Oba's correction, and vertical levels that of Gake et al., both in our own code, with the film's dielectric constants from perturbation theory in r²SCAN, at Γ in one to three of its cells.", "known_error": "In our tests, mostly on vacancies, H and main-group guests in oxides and nitrides, a site's thermodynamic level in HSE06 moved by 0.05 eV in VASP at the same structures (root mean square), by 0.2 in a cell four times as large, and by 0.2 with 60% more starts, which moved a mean of six sites by 0.1. Most hardly moved, and a few by 1 eV or more. Those starts moved HSE06's vertical levels by 0.4 eV, and formation energies in both HSE06 and r²SCAN by 0.2, apart from two sites in Si₃N₄. Where we compared them, HSE06's gaps of such cells lay from about 1.5 eV under measured ones (SiO₂ and AlN) to about 1 over (Nb₂O₅), so whether a level near an edge is in a real film's gap isn't settled.", "check_against_measurements": "In HSE06, eleven vertical levels in amorphous oxides were 0.9 eV from measured absorption, photoemission and detrapping energies (root mean square), which misses our bar of 0.6, though an absorption also has the attraction that these leave out. The error in a change was 1.2 eV, against 2.1 for predicting none. HSE06's thermodynamic levels in two silicate glasses failed against redox potentials in melts: under 80% of pairs were in order, and changes were worse than predicting none. A melt compensates each charge and these cells don't, and the errors follow the defect's charge, by about 1 eV for each unit.", "definitions": "A level is the Fermi level at which two relaxed charges are equal in energy, whatever barrier lies between them. A vertical level keeps the atoms of its first charge, and has no attraction between electron and hole. Each method's edges are its own highest filled and lowest empty levels of the same cell with nothing added. They can be tail states, and they and the film's own traps can lie on the miscoordinated atoms that a fast quench leaves. U is the level at which a charge gains an electron less that at which it loses one. It is given only at sites where every carrier is on or beside the defect, and the spin on the Sb changes in both steps with no bond between anions made or broken, so its mean needn't be the difference of the mean levels. A carrier counts as spread if under about half of it lies in a sphere of 15 atoms' volume. So small a cell can't hold a shallow, hydrogen-like state. A state with no unpaired electron is spin-restricted. Each method has its own state of each charge, which is the lowest that it found, except that one with a spread carrier has to be 0.7 eV lower to count, and one with a carrier trapped elsewhere 0.5 eV. Charges that weren't tried can be lower, as the film itself can trap further carriers. A bond is any contact within 0.45 Å of the covalent radii's sum that no third atom bridges at over 80°. Formation energies have the Fermi level at the method's own valence edge, and exchange atoms with rhombohedral Sb and bcc Ta. They leave out what the glass itself gained, where undoing the defect shows a gain. If the Sb held all the change, its formal valence would be the charge plus 5.", "charges_tried": ["+1", "0", "−1", "−2"], "sites": 6, "levels": [{"charges": "+1/0", "above_valence_edge_in_hse06_ev": {"mean": 0.83, "standard_deviation": 0.28, "sites": 6}, "below_conduction_edge_in_hse06_ev": {"mean": 4.05, "standard_deviation": 0.29, "sites": 6}, "above_valence_edge_by_site_in_hse06_ev": [1.07, 0.85, 0.44, 0.71, 0.72, 1.22], "above_valence_edge_where_all_carriers_are_on_or_beside_the_defect_in_hse06_ev": {"mean": 0.68, "standard_deviation": 0.17, "sites": 4}, "above_valence_edge_in_r2scan_ev": {"mean": 0.18, "standard_deviation": 0.27, "sites": 6}, "notes_on_hse06": ["At 4 of the 6 sites the spin changes on the atoms beside the Sb, and hardly on the Sb itself.", "At 2 of the 6 sites a carrier lies mainly on the film's atoms beyond the defect's first neighbours at charge +1, in a trap that the film has anyway or that the defect made."]}, {"charges": "0/−1", "above_valence_edge_in_hse06_ev": {"mean": 3.82, "standard_deviation": 0.36, "sites": 6}, "below_conduction_edge_in_hse06_ev": {"mean": 1.07, "standard_deviation": 0.33, "sites": 6}, "above_valence_edge_by_site_in_hse06_ev": [3.85, 4.23, 3.15, 3.91, 3.83, 3.93], "above_valence_edge_in_r2scan_ev": {"mean": 2.95, "standard_deviation": 0.32, "sites": 6}}, {"charges": "−1/−2", "above_valence_edge_in_hse06_ev": {"mean": 2.53, "standard_deviation": 0.6, "sites": 6}, "below_conduction_edge_in_hse06_ev": {"mean": 2.35, "standard_deviation": 0.57, "sites": 6}, "above_valence_edge_by_site_in_hse06_ev": [2.97, 2.84, 2.52, 3.22, 1.72, 1.93], "above_valence_edge_in_r2scan_ev": {"mean": 1.81, "standard_deviation": 0.6, "sites": 6}}, {"charges": "0/−2", "above_valence_edge_in_hse06_ev": {"mean": 3.18, "standard_deviation": 0.37, "sites": 6}, "below_conduction_edge_in_hse06_ev": {"mean": 1.71, "standard_deviation": 0.34, "sites": 6}, "above_valence_edge_by_site_in_hse06_ev": [3.41, 3.54, 2.84, 3.56, 2.77, 2.93], "above_valence_edge_in_r2scan_ev": {"mean": 2.38, "standard_deviation": 0.39, "sites": 6}}], "vertical_levels": [{"from_charge": "+1", "to_charge": "0", "above_valence_edge_in_hse06_ev": {"mean": 2.4, "standard_deviation": 0.31, "sites": 4}, "below_conduction_edge_in_hse06_ev": {"mean": 2.5, "standard_deviation": 0.27, "sites": 4}, "above_valence_edge_by_site_in_hse06_ev": [null, 2.62, 1.94, 2.5, 2.52, null], "notes_on_hse06": ["At 2 of the 6 sites there is no value, as a carrier lay away from the defect, the orbital nearest the gap wasn't the defect's, the changed state wasn't found on it, or a calculation failed. The mean leaves such sites out."]}, {"from_charge": "0", "to_charge": "−1", "above_valence_edge_in_hse06_ev": {"mean": 4.6, "sites": 1}, "below_conduction_edge_in_hse06_ev": {"mean": 0.2, "sites": 1}, "above_valence_edge_by_site_in_hse06_ev": [null, null, 4.6, null, null, null], "notes_on_hse06": ["At 5 of the 6 sites there is no value, as a carrier lay away from the defect, the orbital nearest the gap wasn't the defect's, the changed state wasn't found on it, or a calculation failed. The mean leaves such sites out."]}, {"from_charge": "−1", "to_charge": "0", "above_valence_edge_in_hse06_ev": {"mean": 1.72, "standard_deviation": 0.57, "sites": 6}, "below_conduction_edge_in_hse06_ev": {"mean": 3.16, "standard_deviation": 0.55, "sites": 6}, "above_valence_edge_by_site_in_hse06_ev": [2.18, 1.88, 1.7, 2.35, 1.46, 0.75]}, {"from_charge": "−1", "to_charge": "−2", "above_valence_edge_in_hse06_ev": {"mean": 4.04, "standard_deviation": 0.4, "sites": 6}, "below_conduction_edge_in_hse06_ev": {"mean": 0.85, "standard_deviation": 0.36, "sites": 6}, "above_valence_edge_by_site_in_hse06_ev": [4.39, 4.16, 3.83, 4.55, 3.79, 3.49]}, {"from_charge": "−2", "to_charge": "−1", "above_valence_edge_in_hse06_ev": {"mean": 1.17, "standard_deviation": 0.57, "sites": 6}, "below_conduction_edge_in_hse06_ev": {"mean": 3.71, "standard_deviation": 0.54, "sites": 6}, "above_valence_edge_by_site_in_hse06_ev": [1.14, 1.67, 1.22, 1.93, 0.45, 0.62]}], "u_by_charge_in_hse06_ev": {"−1": {"mean": -1.28, "standard_deviation": 0.66, "sites": 6}}, "states_in_hse06": [{"charge": "+1", "sites_by_where_its_carriers_lie": {"on or beside the defect": 4, "some trapped elsewhere in the film": 2}, "sites_where_it_is_the_lowest_of_the_charges_tried_somewhere_in_the_gap": 6, "sites_by_unpaired_electrons": {"1": 6}, "sites_by_element_with_most_spin": {"O": 6}, "the_guests_spin_and_bonds_are_of": "the 4 of these sites with no carrier elsewhere", "spin_on_the_added_Sb_where_the_state_has_unpaired_electrons": {"mean": -0.01, "standard_deviation": 0.01, "sites": 4}, "bonds_of_the_added_Sb": {"O": {"mean_number": 6.0, "mean_length_angstrom": 1.99}}, "formation_energy_in_r2scan_ev": {"mean": 5.92, "standard_deviation": 0.45, "sites": 6}}, {"charge": "0", "sites_where_it_is_the_lowest_of_the_charges_tried_somewhere_in_the_gap": 6, "sites_by_unpaired_electrons": {"0": 6}, "bonds_of_the_added_Sb": {"O": {"mean_number": 5.7, "mean_length_angstrom": 1.97}}, "formation_energy_in_r2scan_ev": {"mean": 6.1, "standard_deviation": 0.24, "sites": 6}}, {"charge": "−1", "sites_by_where_its_carriers_lie": {"on or beside the defect": 6}, "sites_where_it_is_the_lowest_of_the_charges_tried_somewhere_in_the_gap": 0, "sites_by_unpaired_electrons": {"1": 6}, "sites_by_element_with_most_spin": {"Sb": 6}, "spin_on_the_added_Sb_where_the_state_has_unpaired_electrons": {"mean": 0.37, "standard_deviation": 0.02, "sites": 6}, "bonds_of_the_added_Sb": {"O": {"mean_number": 4.8, "mean_length_angstrom": 2.03}}, "formation_energy_in_r2scan_ev": {"mean": 9.05, "standard_deviation": 0.18, "sites": 6}}, {"charge": "−2", "sites_by_where_its_carriers_lie": {"on or beside the defect": 6}, "sites_where_it_is_the_lowest_of_the_charges_tried_somewhere_in_the_gap": 6, "sites_by_unpaired_electrons": {"0": 6}, "bonds_of_the_added_Sb": {"O": {"mean_number": 4.3, "mean_length_angstrom": 2.12}}, "formation_energy_in_r2scan_ev": {"mean": 10.86, "standard_deviation": 0.67, "sites": 6}}], "film": {"cells": 6, "atoms_in_a_cell": {"O": 75, "Ta": 30}, "atoms_of_all_its_cells_by_number_of_bonds_in_r2scan": {"O": {"2": 305, "3": 144, "4": 1}, "Ta": {"4": 2, "5": 50, "6": 109, "7": 18, "8": 1}}, "density_in_r2scan_rvv10_g_per_cm3": 7.66, "static_dielectric_constant_in_r2scan": 22.49, "electronic_dielectric_constant_in_r2scan": 4.44, "gap_in_hse06_ev": 4.88, "gap_in_r2scan_ev": 3.78, "cells_found_to_trap_one_hole_stably_with_nothing_added_in_hse06": "6 of 6", "level_of_that_hole_above_valence_edge_in_hse06_ev": {"mean": 1.01, "standard_deviation": 0.08, "sites": 6}, "cells_found_to_trap_one_electron_stably_with_nothing_added_in_hse06": "6 of 6", "level_of_that_electron_above_valence_edge_in_hse06_ev": {"mean": 4.6, "standard_deviation": 0.14, "sites": 6}}, "run_times": ["a batch of r²SCAN relaxations in our DFT code, 93 runs (105 atoms): 13 to 500 s each on 16 vCPUs (AMD EPYC, Intel Xeon).", "a batch of HSE06 relaxations in our DFT code, 36 runs (105 atoms): 37 to 1,212 s each on 16 vCPUs (AMD EPYC).", "a batch of HSE06 single points in our DFT code, 6 runs (105 atoms): 158 to 260 s each on 16 vCPUs (AMD EPYC)."]}